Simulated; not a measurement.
{"material": "amorphous SiO₂/largely crystalline HfO₂ with an oxide layer of 75% Ti and 25% Sr", "family": "dipole layers between amorphous silica and largely crystalline hafnia", "design": {"dopant": "Ti", "codopant": "Sr", "share": 25}, "added_cations_1e14_per_cm2": {"Sr": 1.81, "Ti": 5.44}, "method": "Learned potentials made this structure. NEP89 quenched the two films, and PET-MAD relaxed them, and then, with every mass set to 25 u, melted the middle of the stack at 5000 K, held it at 3200 K for 4.5 ps, cooled it to 1400 K in 9 ps and then to 100 K, and relaxed it. r²SCAN at 500 eV (PAW, Γ point, dipole correction) then relaxed it for up to 12 steps, towards 0.12 eV/Å. Atoms tagged 0 stayed where the potentials put them, and those tagged 2 moved as one body. The undoped stacks' and crystalline oxides' values were calculated beforehand in the DFT code, with the same PAW files. A threshold shift is the vacuum step of a blank, which is the same stack with a layer of HfO₂, less this stack's.", "check_against_measurements": "This method missed its check: for six elements, differences between mean shifts were 0.32 V off, where 0.25 was allowed and predicting no change gives 0.44. That supports a large change's direction, and not its size. The other quantities are unchecked. Measured with Sr alone, in other stacks: the most negative of five caps of unknown dose (Kirsch et al., Applied Physics Letters, 2008), whose shifts were 0.25 to 0.6 V in size (Sivasubramani et al., VLSI Symposium 2007). Measured with Ti alone, in other stacks: about +0.25 V for 1 nm of its oxide (Maeng et al., Applied Physics Letters 96, 082905, 2010).", "limits": "There is no silicon channel, gate metal or fixed charge, and the layer was put at the interface by hand. The potentials have no explicit long-range electrostatics. PET-MAD's energies favour large dipoles more than r²SCAN's do, so it probably exaggerates differences between layers. The slab's free faces can set its gap. The melt's height is fixed by an assumed volume for each oxide, which the added thickness mostly repeats.", "note": "This is one small glass. Its step scatters from glass to glass by 0.6 to 1.2 V, depending on the layer, so only the mean of many is a prediction. A state's shares are as the DFT code divides it among the atoms, and another division would give other shares.", "zero_of_the_shifts": "The blank only adds HfO₂ to HfO₂, which should shift nothing, yet its vacuum step lies 0.26 ± 0.05 V from that of the stack with no layer, for an unknown cause. So the zero of these shifts is unsure by about that much, and those from the blank were mostly more negative than the measured ones.", "threshold_shift_of_all_cells_V": {"mean": -0.443, "standard_error": 0.079, "cells": 128, "mean_from_the_stack_with_no_layer": -0.178}, "r2SCAN": {"vacuum_step_hafnia_less_silica_eV": -0.129, "slab_gap_eV": 3.255, "highest_filled_state_shares": {"O": 0.96, "Si": 0.0, "Hf": 0.04, "Ti": 0.0, "Sr": 0.0}, "lowest_empty_state_shares": {"O": 0.21, "Si": 0.01, "Hf": 0.02, "Ti": 0.76, "Sr": 0.0}, "threshold_shift_V": -1.431, "largest_force_left_eV_per_angstrom": 0.11, "dopants": {"Sr": {"effective_coordination_number": 6.2, "oxygen_bond_angstrom": 2.589, "share_of_its_oxygens_on_Si": 0.25, "share_of_its_oxygens_on_Hf": 0.83}, "Ti": {"effective_coordination_number": 4.22, "oxygen_bond_angstrom": 1.86, "share_of_its_oxygens_on_Si": 0.25, "share_of_its_oxygens_on_Hf": 0.55}}, "Si_O_Si_bridges": 45, "oxygens_on_one_Si": 6, "O_O_bonds": 0}, "structure_from_the_learned_potentials": {"cell_angstrom": [10.5, 10.5, 29.0], "elements": "O O Si O O O O Si Si O O Si O O O Si O O Si Si Si O O Si O O O Si O O Si Si O O O O O Si Si O O O Si Si O O Si O O Si O O O O O O O O O Si O Si Si O O O O Si Si O O Si O Hf O Hf O Hf Hf O O Hf Hf O O O O Hf O O O O O O O Hf O Hf O Hf O Hf O O Hf O O Hf O O O Hf O Hf O O O O O Hf O O O Hf O O O O Hf Hf O Hf Hf Hf O O O Hf O O O O O Hf Ti O O Ti O O Ti Ti O O O Ti O O O O O Ti O O Sr Sr", "tags": "0111010001010011100100100000110011000100101011101110101000011010111101111122111211212222112221121111121221112222222211111211121212211212222112221111111111111111111111", "positions_angstrom": [[2.293, 9.936, 7.222], [7.699, 1.132, 10.162], [5.44, 6.596, 12.359], [2.778, 5.559, 10.598], [10.026, 10.475, 7.427], [8.279, 9.397, 11.366], [7.614, 9.796, 6.118], [3.198, 8.731, 6.628], [0.568, 2.601, 8.695], [3.866, 1.775, 12.596], [9.346, 1.275, 5.33], [4.151, 0.264, 11.948], [1.461, 1.271, 8.703], [9.196, 4.045, 5.462], [5.795, 3.485, 12.9], [6.808, 5.699, 9.74], [6.612, 7.697, 12.366], [6.15, 9.936, 8.274], [1.002, 10.329, 8.121], [6.173, 4.372, 14.27], [3.392, 6.002, 7.504], [3.493, 7.612, 7.78], [5.541, 5.837, 13.815], [0.441, 7.893, 5.827], [5.853, 1.203, 6.312], [0.282, 7.858, 7.469], [1.754, 5.787, 7.57], [6.083, 5.442, 6.769], [7.736, 6.988, 10.094], [5.221, 0.3, 10.699], [0.398, 6.431, 8.279], [9.341, 2.633, 6.251], [7.519, 4.18, 9.896], [4.105, 3.3, 10.575], [2.081, 8.043, 5.555], [0.166, 2.857, 7.153], [4.703, 9.292, 6.146], [3.052, 4.231, 9.744], [6.062, 10.117, 6.657], [10.09, 9.16, 5.246], [3.276, 4.323, 12.854], [6.029, 2.026, 8.773], [2.751, 5.757, 12.187], [9.2, 10.286, 6.022], [0.927, 9.49, 9.508], [1.612, 3.634, 9.379], [1.195, 9.83, 11.074], [9.614, 5.577, 7.684], [0.114, 0.381, 11.687], [4.357, 3.261, 12.168], [9.709, 2.707, 9.541], [6.267, 6.156, 8.212], [3.841, 6.95, 12.431], [4.55, 5.86, 6.303], [2.727, 10.286, 11.367], [10.116, 6.56, 5.316], [7.469, 5.895, 5.996], [5.995, 3.833, 6.773], [8.076, 2.392, 7.231], [6.258, 0.591, 9.489], [4.468, 8.177, 15.456], [9.087, 5.544, 6.107], [8.306, 2.766, 10.331], [3.85, 4.76, 8.474], [1.004, 8.391, 11.765], [1.185, 6.012, 12.5], [5.682, 5.719, 10.976], [0.29, 6.98, 11.504], [6.465, 2.39, 7.255], [8.608, 2.488, 11.892], [0.315, 6.558, 9.897], [7.987, 7.831, 11.478], [4.68, 4.124, 18.16], [8.058, 0.58, 19.636], [4.667, 0.486, 21.744], [8.159, 1.748, 23.323], [4.761, 9.402, 18.165], [1.106, 5.722, 19.543], [2.907, 3.091, 18.578], [6.405, 2.899, 23.752], [2.77, 5.873, 15.511], [6.469, 8.18, 17.557], [9.905, 4.333, 22.221], [2.855, 1.755, 20.019], [4.666, 5.735, 21.739], [9.912, 0.457, 23.698], [1.156, 0.491, 21.74], [4.661, 6.995, 23.32], [9.649, 10.104, 16.44], [9.78, 1.624, 19.263], [9.915, 8.148, 23.75], [8.162, 8.464, 21.937], [4.664, 8.462, 21.932], [6.34, 9.974, 20.226], [6.453, 4.591, 20.142], [4.66, 1.748, 23.323], [7.959, 9.539, 18.336], [4.777, 5.666, 19.515], [0.813, 1.687, 15.236], [5.884, 2.527, 17.083], [4.349, 6.873, 17.724], [1.157, 1.748, 23.322], [1.374, 4.348, 18.083], [1.156, 3.215, 21.931], [1.158, 6.998, 23.317], [2.96, 9.742, 20.03], [4.231, 1.649, 17.785], [1.19, 0.048, 16.156], [6.416, 0.457, 23.695], [4.659, 3.209, 21.928], [2.908, 5.706, 23.683], [9.912, 9.585, 22.224], [8.155, 5.741, 21.74], [2.908, 4.328, 22.218], [8.156, 3.214, 21.933], [1.151, 5.739, 21.737], [6.489, 1.696, 18.955], [2.946, 4.51, 20.102], [8.507, 7.447, 17.133], [9.801, 8.599, 18.262], [6.548, 6.944, 19.198], [2.909, 8.146, 23.749], [2.946, 6.961, 19.859], [4.699, 0.485, 19.542], [9.797, 6.988, 19.476], [6.41, 5.706, 23.696], [9.934, 9.722, 20.049], [6.409, 8.147, 23.754], [2.976, 8.351, 18.516], [6.415, 9.581, 22.226], [8.167, 0.49, 21.742], [1.066, 0.658, 19.572], [8.176, 5.621, 19.602], [6.408, 4.332, 22.223], [9.91, 4.562, 20.098], [9.907, 2.899, 23.75], [2.909, 0.456, 23.691], [8.161, 6.995, 23.324], [2.908, 2.897, 23.748], [6.676, 9.556, 15.878], [1.55, 1.576, 17.755], [1.161, 8.465, 21.926], [9.906, 5.707, 23.693], [2.912, 9.581, 22.224], [8.256, 5.775, 16.217], [7.679, 4.604, 14.761], [7.785, 1.788, 16.531], [4.822, 10.1, 15.066], [1.212, 9.585, 18.139], [9.282, 7.029, 12.087], [8.827, 0.584, 12.075], [4.528, 6.494, 15.845], [8.438, 0.396, 13.826], [8.169, 4.723, 17.696], [4.753, 9.975, 13.21], [8.106, 0.22, 15.656], [5.247, 3.947, 15.54], [6.43, 6.539, 16.251], [10.089, 5.739, 15.796], [3.101, 0.026, 15.508], [1.297, 7.077, 17.842], [1.169, 6.712, 15.982], [1.112, 8.416, 15.559], [5.373, 1.31, 15.459], [10.033, 2.986, 17.121], [3.031, 2.519, 14.941]]}, "structure_after_r2SCAN": {"cell_angstrom": [10.5, 10.5, 29.0], "elements": "O O Si O O O O Si Si O O Si O O O Si O O Si Si Si O O Si O O O Si O O Si Si O O O O O Si Si O O O Si Si O O Si O O Si O O O O O O O O O Si O Si Si O O O O Si Si O O Si O Hf O Hf O Hf Hf O O Hf Hf O O O O Hf O O O O O O O Hf O Hf O Hf O Hf O O Hf O O Hf O O O Hf O Hf O O O O O Hf O O O Hf O O O O Hf Hf O Hf Hf Hf O O O Hf O O O O O Hf Ti O O Ti O O Ti Ti O O O Ti O O O O O Ti O O Sr Sr", "tags": "0111010001010011100100100000110011000100101011101110101000011010111101111122111211212222112221121111121221112222222211111211121212211212222112221111111111111111111111", "positions_angstrom": [[2.293, 9.936, 7.222], [7.734, 1.084, 10.098], [5.473, 6.455, 12.271], [2.798, 5.485, 10.616], [10.026, 10.475, 7.427], [8.288, 9.292, 11.216], [7.614, 9.796, 6.118], [3.198, 8.731, 6.628], [0.568, 2.601, 8.695], [3.846, 1.584, 12.508], [9.346, 1.275, 5.33], [4.156, 0.103, 11.828], [1.461, 1.271, 8.703], [9.196, 4.045, 5.462], [5.834, 3.235, 12.562], [6.842, 5.631, 9.698], [6.658, 7.544, 12.326], [6.15, 9.936, 8.274], [1.002, 10.329, 8.121], [6.243, 4.026, 13.967], [3.392, 6.002, 7.504], [3.493, 7.612, 7.78], [5.602, 5.52, 13.603], [0.441, 7.893, 5.827], [5.853, 1.203, 6.312], [0.282, 7.858, 7.469], [1.754, 5.787, 7.57], [6.083, 5.442, 6.769], [7.815, 6.867, 10.066], [5.244, 0.264, 10.63], [0.398, 6.431, 8.279], [9.341, 2.633, 6.251], [7.535, 4.112, 9.851], [4.004, 3.125, 10.44], [2.081, 8.043, 5.555], [0.166, 2.857, 7.153], [4.703, 9.292, 6.146], [3.027, 4.193, 9.709], [6.062, 10.117, 6.657], [10.09, 9.16, 5.246], [3.295, 4.122, 12.748], [6.029, 2.026, 8.773], [2.785, 5.616, 12.218], [9.2, 10.286, 6.022], [0.9, 9.44, 9.462], [1.568, 3.679, 9.329], [1.203, 9.736, 11.024], [9.614, 5.577, 7.684], [0.147, 0.294, 11.644], [4.322, 3.055, 12.014], [9.718, 2.672, 9.54], [6.267, 6.156, 8.212], [3.883, 6.807, 12.436], [4.55, 5.86, 6.303], [2.748, 10.162, 11.211], [10.116, 6.56, 5.316], [7.469, 5.895, 5.996], [5.995, 3.833, 6.773], [8.076, 2.392, 7.231], [6.284, 0.584, 9.461], [4.487, 7.796, 15.191], [9.087, 5.544, 6.107], [8.319, 2.714, 10.325], [3.85, 4.76, 8.474], [1.052, 8.305, 11.735], [1.214, 5.91, 12.508], [5.67, 5.649, 10.856], [0.331, 6.894, 11.512], [6.465, 2.39, 7.255], [8.616, 2.387, 11.871], [0.334, 6.507, 9.895], [8.027, 7.735, 11.436], [4.684, 3.646, 17.776], [8.074, 0.102, 19.251], [4.683, -0.063, 21.329], [8.175, 1.199, 22.908], [4.764, 8.924, 17.756], [1.115, 5.233, 19.121], [2.92, 2.59, 18.236], [6.421, 2.35, 23.336], [2.813, 5.493, 15.075], [6.508, 7.755, 17.224], [9.921, 3.784, 21.805], [2.858, 1.246, 19.666], [4.682, 5.187, 21.323], [9.928, -0.092, 23.282], [1.172, -0.058, 21.324], [4.677, 6.446, 22.905], [9.691, 9.667, 16.088], [9.809, 1.119, 18.897], [9.931, 7.6, 23.335], [8.178, 7.915, 21.521], [4.68, 7.914, 21.516], [6.366, 9.428, 19.796], [6.471, 4.082, 19.716], [4.676, 1.199, 22.908], [8.003, 9.109, 17.906], [4.8, 5.175, 19.132], [0.797, 1.281, 14.877], [5.912, 2.114, 16.805], [4.354, 6.372, 17.374], [1.173, 1.199, 22.906], [1.438, 3.886, 17.655], [1.172, 2.666, 21.515], [1.174, 6.45, 22.901], [2.967, 9.23, 19.622], [4.254, 1.181, 17.45], [1.2, -0.364, 15.77], [6.432, -0.092, 23.279], [4.675, 2.661, 21.513], [2.924, 5.157, 23.267], [9.928, 9.036, 21.808], [8.171, 5.192, 21.324], [2.924, 3.78, 21.802], [8.172, 2.665, 21.517], [1.166, 5.19, 21.321], [6.478, 1.218, 18.654], [2.962, 4.015, 19.704], [8.546, 7.049, 16.698], [9.857, 8.128, 17.848], [6.579, 6.46, 18.815], [2.925, 7.597, 23.333], [2.923, 6.471, 19.455], [4.719, -0.027, 19.165], [9.813, 6.486, 19.035], [6.426, 5.157, 23.281], [9.964, 9.201, 19.636], [6.425, 7.598, 23.338], [2.979, 7.86, 18.113], [6.431, 9.032, 21.81], [8.183, -0.059, 21.326], [1.088, 0.15, 19.189], [8.196, 5.123, 19.213], [6.424, 3.784, 21.807], [9.932, 4.05, 19.664], [9.923, 2.351, 23.335], [2.925, -0.092, 23.275], [8.177, 6.447, 22.909], [2.924, 2.348, 23.333], [6.679, 9.134, 15.556], [1.572, 1.122, 17.378], [1.177, 7.916, 21.511], [9.922, 5.158, 23.277], [2.928, 9.032, 21.808], [8.312, 5.375, 15.841], [7.767, 4.234, 14.368], [7.831, 1.366, 16.34], [4.84, 9.733, 14.82], [1.25, 9.122, 17.718], [9.323, 6.972, 12.091], [8.842, 0.471, 11.969], [4.568, 6.098, 15.517], [8.413, 0.161, 13.654], [8.199, 4.288, 17.293], [4.787, 9.689, 12.969], [8.101, -0.194, 15.457], [5.335, 3.542, 15.213], [6.464, 6.12, 15.936], [10.14, 5.315, 15.414], [3.117, -0.316, 15.172], [1.295, 6.624, 17.415], [1.197, 6.306, 15.55], [1.141, 8.012, 15.134], [5.444, 0.912, 15.201], [10.045, 2.552, 16.787], [2.992, 2.213, 14.797]]}, "run_times": ["melt and quench of 2 cells with the learned potential PET-MAD, 64 runs (166 atoms): 2,059 to 6,243 s each on 4 vCPUs (AMD EPYC, Intel Xeon).", "r²SCAN relaxation, 128 runs (166 atoms): 95 to 902 s each on 16 vCPUs (AMD EPYC, Intel Xeon).", "HSE06 single point, 4 runs (166 atoms): 474 to 616 s each on 16 vCPUs (AMD EPYC)."]}